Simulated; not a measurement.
{"formula": "Ba2ZnNpO6", "space_group": "Fm-3m", "property": "altermagnetism and spin splitting", "method": {"name": "r²SCAN+U (U = 1 eV on Np)", "program": "dft", "known_error": "Its classing of a given order agreed with a second analysis for all 137 antiferromagnets in our tests, so it is as sure as the calculated order and structure."}, "notes": ["These values belong to the calculated collinear order, which may well not be the real one, and another order would have others.", "The values leave out spin–orbit coupling.", "The remaining notes are on the crystal's structure and ground state.", "The moments on neptunium are the spins alone, without the orbital moment, which opposes the spin and is usually as large or larger. The real moments on neptunium, and their order, may be quite different, or they may vanish.", "With spin–orbit coupling a gap in r²SCAN+U is usually too narrow, so it needn't be nearer the real one than the gap without.", "r²SCAN+U can choose the wrong magnetic order, or give one to a crystal that really has none."], "values": {"is_altermagnet": false, "largest_spin_moment_within_a_sphere_μB": 1.06}, "structure": {"cell": {"a": 8.361}, "sites": [["Ba", "8c", 0.25, 0.25, 0.25], ["Zn", "4a", 0, 0, 0], ["Np", "4b", 0.5, 0.5, 0.5], ["O", "24e", 0.2531, 0, 0]], "relaxed_in": "r²SCAN+U (U = 1 eV on Np)", "starting_structure": "a calculated one from the Alexandria database"}, "ground_state": {"method": "r²SCAN+U", "program": "dft", "energy_above_hull_meV_per_atom": 0, "magnetic_order": "antiferromagnetic"}, "notes_on_the_results": {"notes": ["In the calculated order, spins are opposed in 2/3 of the Np–Np pairs at 5.91 Å and in none at 8.36 Å. The real crystal's pattern can be another.", "It isn't an altermagnet, since a translation takes one spin's atoms to the other's, which makes the two spins' bands the same at every k-point. None of the orders that were searched is one."]}}